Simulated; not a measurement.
{"formula": "UO2Cl", "space_group": "Cmcm", "property": "effective masses", "method": {"name": "r²SCAN+rVV10 without spin–orbit coupling or phonons, as the bare bands' conductivity masses, averaged over each edge's carriers at 300 K", "program": "The DFT code and BoltzTraP2 26.3.1"}, "notes": ["The layers lie in the ac plane.", "A carrier's mass is the harmonic mean over directions.", "The distance to the next band is the least at one k-point, among the states within 0.1 eV of the edge.", "The masses are averaged over magnetic domains.", "The moments are held in their order, which a real crystal may have lost at 300 K. Another order, even of nearly the same energy, can halve or double a heavy mass.", "Values are capped at 50 mₑ. A heavier mass is only rough, and the interpolation's noise can make it far too light.", "In reality an actinide's 5f bands are much changed by spin–orbit coupling and by correlation, which are left out, so the figures for any edge that is made of them are only a rough guide.", "The remaining notes are on the crystal's structure and ground state.", "A partly filled 5f shell has several states in r²SCAN, and a calculation can end in one that is up to 0.1 eV per atom above the lowest, with another gap and another ranking of the magnetic orders.", "The ground state's moments on uranium are the spins alone, without the orbital moments that spin–orbit coupling brings. The real moments on uranium, and their order, may be quite different, or they may vanish.", "r²SCAN puts the filled 5f levels of uranium too high and the empty ones too low, so the real gap may be much wider than r²SCAN's, as it was by 1.5 to 2 eV in our tests of three dioxides.", "With spin–orbit coupling a gap in r²SCAN+rVV10 is usually too narrow, so it needn't be nearer the real one than the gap without.", "r²SCAN+rVV10 can choose the wrong magnetic order, or give one to a crystal that really has none."], "caution": "Some of these results are doubtful; see the notes after them.", "structure": {"cell": {"a": 4.114, "b": 18.777, "c": 3.956}, "sites": [["U", "4c", 0, 0.0851, 0.25], ["O", "4c", 0, 0.5853, 0.25], ["O", "4c", 0, 0.9619, 0.25], ["Cl", "4c", 0, 0.8091, 0.25]], "relaxed_in": "r²SCAN+rVV10", "starting_structure": "a guess, made by putting other elements into another crystal's structure, and relaxing or resizing it with learned potentials"}, "values": {"electron_mass_mₑ": 17, "electron_masses_by_direction_mₑ": {"along a": 8.8, "along c": 17, "along b": "over 50"}, "electron_mass_within_layers_mₑ": 12, "electron_density_of_states_mass_mₑ": 15, "effective_density_of_conduction_states_at_300_K_per_cm3": 1.4e+21, "distance_to_the_next_conduction_band_of_its_spin_eV": 0.17, "hole_mass_mₑ": "over 50", "hole_masses_by_direction_mₑ": {"along c": 35, "along b": "over 50", "along a": "over 50"}, "hole_mass_within_layers_mₑ": "over 50", "hole_density_of_states_mass_mₑ": 27, "effective_density_of_valence_states_at_300_K_per_cm3": 3.6e+21, "distance_to_the_next_valence_band_of_its_spin_eV": 0.06}, "ground_state": {"method": "r²SCAN+rVV10", "program": "dft", "energy_above_hull_meV_per_atom": 0, "magnetic_order": "antiferromagnetic"}, "notes_on_the_results": {"notes": ["Electrons: 8.76 mₑ along a, 16.9 along c and 170 along b, with a harmonic mean of 16.8. Within the layers the mass runs from 8.76 mₑ along a to 16.9 along c, with a harmonic mean of 11.5. Their density-of-states mass, with all bands and valleys, is 14.8 mₑ. At the edge's own wavevector, the next band of its spin lies 0.22 eV higher. Among the states within 0.1 eV of the edge, that vertical distance falls to about 0.17 eV.", "Holes: 34.8 mₑ along c, 500 along b and 1200 along a, with a harmonic mean of 95. Within the layers the mass runs from 34.8 mₑ along c to 1200 along a, with a harmonic mean of 68, or 41.0 with the heavier counted as 50. Their density-of-states mass, with all bands and valleys, is 27.2 mₑ. At the edge's own wavevector, the next band of its spin lies 0.10 eV lower. Among the states within 0.1 eV of the edge, that vertical distance falls to about 0.06 eV.", "The gap of these bands, 1.02 eV, is well under HSE06's, 3.28, so their edges may be other states than the real ones, or have other shapes.", "The magnetic cell is twice as large as the crystal's primitive cell. That folds the bands, so the next band can be the same one, brought from another wavevector.", "The remaining notes are on the crystal's structure and ground state.", "The pattern of the opposed spins is in doubt, since the order that was lowest in rougher runs seems to lack a change of structure by which the ground state gained.", "In its magnetic order, a distortion strains the crystal by up to 0.4% and shifts atoms by up to 0.06 Å, which is averaged out in the structure that is given."], "on_the_method": {"known_error": "We have no test on magnets or on bands as narrow as its electrons' and holes', whose masses depend strongly on the functional, and whose real carriers often hop as small polarons."}}, "run_times": {"this_property": ["r²SCAN+rVV10 single point with band energies, 5 runs (16 atoms, 120 k-points, spin-polarised): from 13 s (bands at 2 k-points) to 1.8 min (bands at 320 k-points) on 16 vCPUs, summing to 4.5 min.", "BoltzTraP2, band interpolation and Boltzmann transport (16 atoms, 16 bands, 249 irreducible k-points): 7 s on 4 vCPUs (AMD EPYC).", "Together these used 73 vCPU-minutes."]}}